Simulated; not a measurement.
{"material": "amorphous SiO₂ on 4H-SiC", "family": "amorphous insulators on GaN and silicon carbide", "design": {"channel": "4H-SiC", "host": "Si", "guest": null, "share": 0.5, "nitrogen": 0}, "what": "one periodic stack of amorphous SiO₂ and 4H-SiC(0001), with two interfaces", "formula": "C120H24O84Si156", "method": "Quenched from the melt with the learned potential PET-MAD, and partly relaxed in r²SCAN with the channel's inner planes held. The barriers use this stack's line-up, HSE06 edges for the channel, and dielectric-dependent PBE0 edges for the vibrating glass. The channel is two mirrored halves, whose backs are capped with hydrogen and face each other across a gap.", "check_against_measurements": {"summary": "Barriers for holes were compared with 18 photoemission values from three groups, mostly of simple oxides on GaN. A change of insulator within one group's values was 0.63 eV off, against 1.03 eV for predicting no change, but among the metal oxides alone it was hardly better than predicting no change. Barriers for electrons failed the same check (1.6 eV off, no better than no change), and oxynitrides, the interface's own dipole and the other properties are unchecked.", "properties": {"barrier for holes": {"bar": "missed, with an error in a change of 0.63 eV, where 0.5 was allowed and predicting no change gives 1.03", "least_change_taken_as_resolved": "0.65 eV"}}, "failed": {"barrier for electrons": "an error in a change of 1.63 eV, against a bar of 0.50 and 1.60 for predicting no change"}}, "caveats": ["The hybrid's gaps of these glasses can miss those of real films by about 2 eV either way. Silica's is 9.9 eV against a measured 8.9 (Afanas'ev and Stesmans, 2000), and MgO's barriers on GaN are 2.3 eV for holes and 0.1 for electrons, against a measured 1.2 and 2.8 (Supardan and colleagues, 2019)."], "caution": "Some of these results are doubtful; see the notes after them.", "against_photoemission": "In this design's mean, the insulator's conduction edge over the channel's valence edge is 0.31 eV above one group's measured value, and the barrier for holes is 0.62 eV above one group's measured value.", "quench_ps": 13.8, "barriers_ev": {"electrons": 2.141, "holes": 4.552}, "r2scan_gap_at_one_k_point_ev": 2.013, "largest_force_left_ev_angstrom": 0.05, "structure_from_learned_potential": {"lattice_angstrom": [[9.228, 5.328, 0.0], [-9.228, 5.328, 0.0], [0.0, 0.0, 45.083]], "sites_fractional": [["Si", 0.0023, 0.502, 0.607], ["Si", 0.1743, 0.8357, 0.6081], ["Si", 0.0178, 0.0093, 0.6072], ["Si", 0.1652, 0.3325, 0.6068], ["Si", 0.3373, 0.6695, 0.6068], ["Si", 0.343, 0.1747, 0.608], ["Si", 0.5055, 0.5078, 0.6108], ["Si", 0.6759, 0.8481, 0.611], ["Si", 0.5012, 0.999, 0.6066], ["Si", 0.6669, 0.3295, 0.6064], ["Si", 0.8412, 0.6756, 0.6077], ["Si", 0.8332, 0.1701, 0.6062], ["C", 0.1696, 0.6684, 0.5933], ["C", 0.3369, 0.0045, 0.5939], ["C", 0.1774, 0.1741, 0.5926], ["C", 0.3362, 0.5013, 0.5954], ["C", 0.5065, 0.8356, 0.5937], ["C", 0.5057, 0.342, 0.5942], ["C", 0.671, 0.6755, 0.5966], ["C", 0.8436, 0.0056, 0.595], ["C", 0.6661, 0.1646, 0.592], ["C", 0.8342, 0.5025, 0.5946], ["C", 0.009, 0.8384, 0.5939], ["C", 0.0006, 0.3357, 0.5931], ["Si", 0.167, 0.667, 0.5518], ["Si", 0.3336, 0.0008, 0.552], ["Si", 0.1687, 0.1678, 0.5515], ["Si", 0.3342, 0.5, 0.5525], ["Si", 0.5018, 0.8338, 0.552], ["Si", 0.5006, 0.3353, 0.5522], ["Si", 0.6668, 0.6685, 0.5531], ["Si", 0.8347, 0.0003, 0.5525], ["Si", 0.666, 0.1658, 0.5511], ["Si", 0.8332, 0.5005, 0.5522], ["Si", 0.0019, 0.8343, 0.552], ["Si", 0.9999, 0.3336, 0.5516], ["C", 0.1667, 0.5, 0.5382], ["C", 0.3333, 0.8333, 0.5382], ["C", 0.1667, 1.0, 0.5382], ["C", 0.3333, 0.3333, 0.5382], ["C", 0.5, 0.6667, 0.5382], ["C", 0.5, 0.1667, 0.5382], ["C", 0.6667, 0.5, 0.5382], ["C", 0.8333, 0.8333, 0.5382], ["C", 0.6667, 1.0, 0.5382], ["C", 0.8333, 0.3333, 0.5382], ["C", 0.0, 0.6667, 0.5382], ["C", 0.0, 0.1667, 0.5382], ["Si", 0.1667, 0.5, 0.4962], ["Si", 0.3333, 0.8333, 0.4962], ["Si", 0.1667, 1.0, 0.4962], ["Si", 0.3333, 0.3333, 0.4962], ["Si", 0.5, 0.6667, 0.4962], ["Si", 0.5, 0.1667, 0.4962], ["Si", 0.6667, 0.5, 0.4962], ["Si", 0.8333, 0.8333, 0.4962], ["Si", 0.6667, 1.0, 0.4962], ["Si", 0.8333, 0.3333, 0.4962], ["Si", 0.0, 0.6667, 0.4962], ["Si", 0.0, 0.1667, 0.4962], ["C", 0.1667, 0.6667, 0.4822], ["C", 0.3333, 0.0, 0.4822], ["C", 0.1667, 0.1667, 0.4822], ["C", 0.3333, 0.5, 0.4822], ["C", 0.5, 0.8333, 0.4822], ["C", 0.5, 0.3333, 0.4822], ["C", 0.6667, 0.6667, 0.4822], ["C", 0.8333, 0.0, 0.4822], ["C", 0.6667, 0.1667, 0.4822], ["C", 0.8333, 0.5, 0.4822], ["C", 0.0, 0.8333, 0.4822], ["C", 0.0, 0.3333, 0.4822], ["Si", 0.1667, 0.6667, 0.4403], ["Si", 0.3333, 0.0, 0.4403], ["Si", 0.1667, 0.1667, 0.4403], ["Si", 0.3333, 0.5, 0.4403], ["Si", 0.5, 0.8333, 0.4403], ["Si", 0.5, 0.3333, 0.4403], ["Si", 0.6667, 0.6667, 0.4403], ["Si", 0.8333, 0.0, 0.4403], ["Si", 0.6667, 0.1667, 0.4403], ["Si", 0.8333, 0.5, 0.4403], ["Si", 0.0, 0.8333, 0.4403], ["Si", 0.0, 0.3333, 0.4403], ["C", 1.0, 0.5, 0.4265], ["C", 0.1667, 0.8333, 0.4265], ["C", 0.0, 0.0, 0.4265], ["C", 0.1667, 0.3333, 0.4265], ["C", 0.3333, 0.6667, 0.4265], ["C", 0.3333, 0.1667, 0.4265], ["C", 0.5, 0.5, 0.4265], ["C", 0.6667, 0.8333, 0.4265], ["C", 0.5, 1.0, 0.4265], ["C", 0.6667, 0.3333, 0.4265], ["C", 0.8333, 0.6667, 0.4265], ["C", 0.8333, 0.1667, 0.4265], ["Si", 1.0, 0.5, 0.3845], ["Si", 0.1667, 0.8333, 0.3845], ["Si", 0.0, 0.0, 0.3845], ["Si", 0.1667, 0.3333, 0.3845], ["Si", 0.3333, 0.6667, 0.3845], ["Si", 0.3333, 0.1667, 0.3845], ["Si", 0.5, 0.5, 0.3845], ["Si", 0.6667, 0.8333, 0.3845], ["Si", 0.5, 1.0, 0.3845], ["Si", 0.6667, 0.3333, 0.3845], ["Si", 0.8333, 0.6667, 0.3845], ["Si", 0.8333, 0.1667, 0.3845], ["C", 0.1667, 0.6667, 0.3705], ["C", 0.3333, 0.0, 0.3705], ["C", 0.1667, 0.1667, 0.3705], ["C", 0.3333, 0.5, 0.3705], ["C", 0.5, 0.8333, 0.3705], ["C", 0.5, 0.3333, 0.3705], ["C", 0.6667, 0.6667, 0.3705], ["C", 0.8333, 0.0, 0.3705], ["C", 0.6667, 0.1667, 0.3705], ["C", 0.8333, 0.5, 0.3705], ["C", 0.0, 0.8333, 0.3705], ["C", 0.0, 0.3333, 0.3705], ["H", 0.1667, 0.6667, 0.3467], ["H", 0.3333, 0.0, 0.3467], ["H", 0.1667, 0.1667, 0.3467], ["H", 0.3333, 0.5, 0.3467], ["H", 0.5, 0.8333, 0.3467], ["H", 0.5, 0.3333, 0.3467], ["H", 0.6667, 0.6667, 0.3467], ["H", 0.8333, 0.0, 0.3467], ["H", 0.6667, 0.1667, 0.3467], ["H", 0.8333, 0.5, 0.3467], ["H", 0.0, 0.8333, 0.3467], ["H", 0.0, 0.3333, 0.3467], ["Si", 0.9961, 0.5012, 0.9992], ["Si", 0.1581, 0.8333, 0.9982], ["Si", 0.9965, 0.0004, 0.0004], ["Si", 0.1693, 0.3353, 0.9998], ["Si", 0.3314, 0.6708, 0.0006], ["Si", 0.3324, 0.1665, 0.0006], ["Si", 0.499, 0.5017, 0.0027], ["Si", 0.6566, 0.8311, 0.9981], ["Si", 0.4954, 0.9916, 0.9987], ["Si", 0.6633, 0.3338, 0.0004], ["Si", 0.8299, 0.668, 0.0012], ["Si", 0.8293, 0.1723, 0.9972], ["C", 0.1612, 0.6679, 0.0128], ["C", 0.3291, 0.9974, 0.0122], ["C", 0.1645, 0.1664, 0.0141], ["C", 0.3309, 0.5023, 0.0148], ["C", 0.4975, 0.8319, 0.0156], ["C", 0.4984, 0.3326, 0.0151], ["C", 0.665, 0.6697, 0.014], ["C", 0.828, 0.0023, 0.0112], ["C", 0.6622, 0.1652, 0.013], ["C", 0.8306, 0.5006, 0.0143], ["C", 0.9966, 0.8346, 0.015], ["C", 0.9996, 0.3344, 0.0124], ["Si", 0.1654, 0.6671, 0.0553], ["Si", 0.3325, 0.9991, 0.0551], ["Si", 0.1662, 0.1665, 0.0558], ["Si", 0.3327, 0.5006, 0.0561], ["Si", 0.5001, 0.8332, 0.0562], ["Si", 0.5, 0.3328, 0.0564], ["Si", 0.6665, 0.6678, 0.0559], ["Si", 0.8317, 0.0007, 0.0547], ["Si", 0.6659, 0.1659, 0.0552], ["Si", 0.8331, 0.5002, 0.0559], ["Si", 0.9999, 0.8336, 0.0561], ["Si", 0.9999, 0.3333, 0.0551], ["C", 0.1667, 0.5, 0.0697], ["C", 0.3333, 0.8333, 0.0697], ["C", 0.1667, 1.0, 0.0697], ["C", 0.3333, 0.3333, 0.0697], ["C", 0.5, 0.6667, 0.0697], ["C", 0.5, 0.1667, 0.0697], ["C", 0.6667, 0.5, 0.0697], ["C", 0.8333, 0.8333, 0.0697], ["C", 0.6667, 1.0, 0.0697], ["C", 0.8333, 0.3333, 0.0697], ["C", 0.0, 0.6667, 0.0697], ["C", 0.0, 0.1667, 0.0697], ["Si", 0.1667, 0.5, 0.1117], ["Si", 0.3333, 0.8333, 0.1117], ["Si", 0.1667, 1.0, 0.1117], ["Si", 0.3333, 0.3333, 0.1117], ["Si", 0.5, 0.6667, 0.1117], ["Si", 0.5, 0.1667, 0.1117], ["Si", 0.6667, 0.5, 0.1117], ["Si", 0.8333, 0.8333, 0.1117], ["Si", 0.6667, 1.0, 0.1117], ["Si", 0.8333, 0.3333, 0.1117], ["Si", 0.0, 0.6667, 0.1117], ["Si", 0.0, 0.1667, 0.1117], ["C", 0.1667, 0.6667, 0.1257], ["C", 0.3333, 0.0, 0.1257], ["C", 0.1667, 0.1667, 0.1257], ["C", 0.3333, 0.5, 0.1257], ["C", 0.5, 0.8333, 0.1257], ["C", 0.5, 0.3333, 0.1257], ["C", 0.6667, 0.6667, 0.1257], ["C", 0.8333, 0.0, 0.1257], ["C", 0.6667, 0.1667, 0.1257], ["C", 0.8333, 0.5, 0.1257], ["C", 0.0, 0.8333, 0.1257], ["C", 0.0, 0.3333, 0.1257], ["Si", 0.1667, 0.6667, 0.1676], ["Si", 0.3333, 0.0, 0.1676], ["Si", 0.1667, 0.1667, 0.1676], ["Si", 0.3333, 0.5, 0.1676], ["Si", 0.5, 0.8333, 0.1676], ["Si", 0.5, 0.3333, 0.1676], ["Si", 0.6667, 0.6667, 0.1676], ["Si", 0.8333, 0.0, 0.1676], ["Si", 0.6667, 0.1667, 0.1676], ["Si", 0.8333, 0.5, 0.1676], ["Si", 0.0, 0.8333, 0.1676], ["Si", 0.0, 0.3333, 0.1676], ["C", 1.0, 0.5, 0.1814], ["C", 0.1667, 0.8333, 0.1814], ["C", 0.0, 0.0, 0.1814], ["C", 0.1667, 0.3333, 0.1814], ["C", 0.3333, 0.6667, 0.1814], ["C", 0.3333, 0.1667, 0.1814], ["C", 0.5, 0.5, 0.1814], ["C", 0.6667, 0.8333, 0.1814], ["C", 0.5, 1.0, 0.1814], ["C", 0.6667, 0.3333, 0.1814], ["C", 0.8333, 0.6667, 0.1814], ["C", 0.8333, 0.1667, 0.1814], ["Si", 1.0, 0.5, 0.2234], ["Si", 0.1667, 0.8333, 0.2234], ["Si", 0.0, 0.0, 0.2234], ["Si", 0.1667, 0.3333, 0.2234], ["Si", 0.3333, 0.6667, 0.2234], ["Si", 0.3333, 0.1667, 0.2234], ["Si", 0.5, 0.5, 0.2234], ["Si", 0.6667, 0.8333, 0.2234], ["Si", 0.5, 1.0, 0.2234], ["Si", 0.6667, 0.3333, 0.2234], ["Si", 0.8333, 0.6667, 0.2234], ["Si", 0.8333, 0.1667, 0.2234], ["C", 0.1667, 0.6667, 0.2374], ["C", 0.3333, 0.0, 0.2374], ["C", 0.1667, 0.1667, 0.2374], ["C", 0.3333, 0.5, 0.2374], ["C", 0.5, 0.8333, 0.2374], ["C", 0.5, 0.3333, 0.2374], ["C", 0.6667, 0.6667, 0.2374], ["C", 0.8333, 0.0, 0.2374], ["C", 0.6667, 0.1667, 0.2374], ["C", 0.8333, 0.5, 0.2374], ["C", 0.0, 0.8333, 0.2374], ["C", 0.0, 0.3333, 0.2374], ["H", 0.1667, 0.6667, 0.2611], ["H", 0.3333, 0.0, 0.2611], ["H", 0.1667, 0.1667, 0.2611], ["H", 0.3333, 0.5, 0.2611], ["H", 0.5, 0.8333, 0.2611], ["H", 0.5, 0.3333, 0.2611], ["H", 0.6667, 0.6667, 0.2611], ["H", 0.8333, 0.0, 0.2611], ["H", 0.6667, 0.1667, 0.2611], ["H", 0.8333, 0.5, 0.2611], ["H", 0.0, 0.8333, 0.2611], ["H", 0.0, 0.3333, 0.2611], ["O", 0.0227, 0.4948, 0.8266], ["Si", 0.5144, 0.2345, 0.6649], ["Si", 0.9162, 0.8992, 0.8207], ["O", 0.1828, 0.7684, 0.8365], ["Si", 0.9852, 0.4973, 0.6781], ["O", 0.582, 0.3811, 0.684], ["O", 0.5702, 0.4046, 0.7563], ["O", 0.9901, 0.6049, 0.8803], ["O", 0.5716, 0.7941, 0.8242], ["O", 0.4733, 0.0679, 0.7489], ["O", 0.1392, 0.3078, 0.6424], ["Si", 0.7192, 0.3956, 0.7599], ["O", 0.8292, 0.2067, 0.9608], ["O", 0.1143, 0.8997, 0.8741], ["Si", 0.4268, 0.3801, 0.7368], ["Si", 0.1266, 0.2428, 0.8797], ["Si", 0.8971, 0.1506, 0.8313], ["O", 0.7157, 0.6655, 0.689], ["O", 0.7876, 0.7772, 0.8007], ["Si", 0.8504, 0.3804, 0.8208], ["O", 0.568, 0.0341, 0.8056], ["O", 0.6276, 0.8172, 0.9622], ["O", 0.6877, 0.8876, 0.6478], ["O", 0.4311, 0.6527, 0.9207], ["O", 0.4809, 0.9725, 0.6431], ["Si", 0.3417, 0.8274, 0.6579], ["O", 0.9984, 0.4965, 0.6427], ["O", 0.3359, 0.6885, 0.9651], ["O", 0.6074, 0.5542, 0.8282], ["O", 0.3292, 0.6166, 0.7366], ["O", 0.3835, 0.3693, 0.9185], ["Si", 0.1351, 0.635, 0.8096], ["O", 0.0645, 0.0712, 0.7381], ["Si", 0.0002, 0.6736, 0.7535], ["O", 0.2479, 0.207, 0.8673], ["O", 0.8612, 0.2444, 0.8088], ["O", 0.6812, 0.343, 0.9639], ["O", 0.3383, 0.072, 0.8351], ["O", 0.3784, 0.2243, 0.7235], ["O", 0.4067, 0.0782, 0.8913], ["Si", 0.9834, 0.9255, 0.8867], ["O", 0.1965, 0.4037, 0.8942], ["Si", 0.5643, 0.5217, 0.6819], ["Si", 0.1292, 0.7561, 0.8744], ["Si", 0.3521, 0.3408, 0.9531], ["O", 0.9783, 0.256, 0.7301], ["O", 0.1396, 0.5311, 0.6919], ["O", 0.9919, 0.9815, 0.964], ["O", 0.7368, 0.2673, 0.7432], ["Si", 0.0855, 0.1679, 0.6642], ["O", 0.936, 0.824, 0.9158], ["O", 0.5079, 0.5203, 0.6476], ["O", 0.0685, 0.0356, 0.6422], ["Si", 0.371, 0.5049, 0.9036], ["O", 0.2944, 0.9128, 0.7889], ["O", 0.8071, 0.1654, 0.6417], ["O", 0.4654, 0.5009, 0.7108], ["Si", 0.2403, 0.6611, 0.7142], ["O", 0.136, 0.6881, 0.7356], ["O", 0.7224, 0.5396, 0.8818], ["O", 0.5056, 0.6186, 0.78], ["O", 0.2635, 0.3469, 0.7481], ["Si", 0.768, 0.043, 0.6672], ["O", 0.4699, 0.9217, 0.8577], ["Si", 0.066, 0.9344, 0.724], ["Si", 0.4604, 0.9723, 0.7774], ["O", 0.9386, 0.0537, 0.8108], ["O", 0.2014, 0.336, 0.9638], ["O", 0.4821, 0.8436, 0.7653], ["O", 0.882, 0.8745, 0.8566], ["O", 0.7471, 0.0486, 0.8487], ["O", 0.7891, 0.3661, 0.8541], ["O", 0.861, 0.3468, 0.6908], ["Si", 0.3911, 0.0837, 0.7202], ["O", 0.3407, 0.6871, 0.6429], ["O", 0.9859, 0.8139, 0.7491], ["O", 0.757, 0.4051, 0.7954], ["O", 0.0682, 0.911, 0.8125], ["O", 0.5248, 0.9134, 0.9147], ["O", 0.7142, 0.0765, 0.6992], ["Si", 0.9753, 0.8314, 0.9508], ["O", 0.8396, 0.6863, 0.9648], ["O", 0.1992, 0.8311, 0.6445], ["O", 0.4667, 0.536, 0.8736], ["O", 0.3683, 0.1898, 0.6446], ["Si", 0.2229, 0.9311, 0.8188], ["O", 0.0264, 0.2489, 0.8535], ["Si", 0.5776, 0.4882, 0.8615], ["O", 0.3409, 0.1904, 0.9643], ["Si", 0.3932, 0.671, 0.7694], ["O", 0.9796, 0.8757, 0.693], ["O", 0.1235, 0.8308, 0.9618], ["O", 0.9263, 0.0834, 0.6782], ["Si", 0.4252, 0.9335, 0.8916], ["O", 0.2686, 0.6292, 0.795], ["Si", 0.8226, 0.2316, 0.7173], ["Si", 0.8245, 0.351, 0.9487], ["O", 0.3423, 0.8024, 0.6933], ["O", 0.9483, 0.6207, 0.6878], ["O", 0.4752, 0.1066, 0.6888], ["Si", 0.6158, 0.6839, 0.8087], ["O", 0.8169, 0.3765, 0.9131], ["O", 0.2637, 0.7878, 0.8943], ["O", 0.8474, 0.5388, 0.7445], ["O", 0.9719, 0.4879, 0.9627], ["Si", 0.8793, 0.7189, 0.6784], ["Si", 0.8255, 0.4675, 0.8837], ["Si", 0.4814, 0.804, 0.9448], ["O", 0.1798, 0.2428, 0.6936], ["Si", 0.3745, 0.1664, 0.8657], ["O", 0.2253, 0.957, 0.7176], ["Si", 0.5904, 0.9491, 0.834], ["Si", 0.1208, 0.2357, 0.7279], ["O", 0.4883, 0.958, 0.9639], ["O", 0.5165, 0.3169, 0.8586], ["O", 0.49, 0.4842, 0.967], ["O", 0.8653, 0.7047, 0.6429], ["O", 0.0353, 0.6642, 0.7878], ["O", 0.0233, 0.0873, 0.8969], ["O", 0.6464, 0.2879, 0.6414]]}, "structure_after_r2scan": {"lattice_angstrom": [[9.228, 5.328, 0.0], [-9.228, 5.328, 0.0], [0.0, 0.0, 45.083]], "sites_fractional": [["Si", 0.0, 0.4989, 0.607], ["Si", 0.1724, 0.833, 0.6081], ["Si", 0.0149, 0.0059, 0.6073], ["Si", 0.1637, 0.3297, 0.6071], ["Si", 0.3356, 0.6666, 0.6069], ["Si", 0.3408, 0.1712, 0.6079], ["Si", 0.5037, 0.5042, 0.6109], ["Si", 0.6742, 0.8443, 0.6107], ["Si", 0.4996, 0.996, 0.6066], ["Si", 0.6653, 0.3266, 0.6065], ["Si", 0.8391, 0.6722, 0.6078], ["Si", 0.8316, 0.1671, 0.6063], ["C", 0.1678, 0.6655, 0.5935], ["C", 0.3355, 0.0018, 0.5939], ["C", 0.1753, 0.1712, 0.5928], ["C", 0.3348, 0.4986, 0.5957], ["C", 0.5049, 0.8329, 0.5937], ["C", 0.5042, 0.3391, 0.5944], ["C", 0.6693, 0.6722, 0.5966], ["C", 0.8418, 0.0029, 0.5948], ["C", 0.6652, 0.1625, 0.5922], ["C", 0.8326, 0.5001, 0.5947], ["C", 0.0067, 0.8354, 0.5941], ["C", 0.9996, 0.3333, 0.5933], ["Si", 0.1666, 0.6665, 0.5519], ["Si", 0.3334, 0.0004, 0.552], ["Si", 0.1686, 0.1676, 0.5516], ["Si", 0.3338, 0.4994, 0.5526], ["Si", 0.5016, 0.8334, 0.552], ["Si", 0.5004, 0.3349, 0.5523], ["Si", 0.6664, 0.6678, 0.5531], ["Si", 0.8346, 0.9999, 0.5524], ["Si", 0.6658, 0.1653, 0.5512], ["Si", 0.8328, 0.4999, 0.5522], ["Si", 0.0017, 0.8339, 0.5521], ["Si", 0.9998, 0.3331, 0.5517], ["C", 0.1667, 0.5, 0.5382], ["C", 0.3333, 0.8333, 0.5382], ["C", 0.1667, 1.0, 0.5382], ["C", 0.3333, 0.3333, 0.5382], ["C", 0.5, 0.6667, 0.5382], ["C", 0.5, 0.1667, 0.5382], ["C", 0.6667, 0.5, 0.5382], ["C", 0.8333, 0.8333, 0.5382], ["C", 0.6667, 1.0, 0.5382], ["C", 0.8333, 0.3333, 0.5382], ["C", 0.0, 0.6667, 0.5382], ["C", 0.0, 0.1667, 0.5382], ["Si", 0.1667, 0.5, 0.4962], ["Si", 0.3333, 0.8333, 0.4962], ["Si", 0.1667, 1.0, 0.4962], ["Si", 0.3333, 0.3333, 0.4962], ["Si", 0.5, 0.6667, 0.4962], ["Si", 0.5, 0.1667, 0.4962], ["Si", 0.6667, 0.5, 0.4962], ["Si", 0.8333, 0.8333, 0.4962], ["Si", 0.6667, 1.0, 0.4962], ["Si", 0.8333, 0.3333, 0.4962], ["Si", 0.0, 0.6667, 0.4962], ["Si", 0.0, 0.1667, 0.4962], ["C", 0.1667, 0.6667, 0.4822], ["C", 0.3333, 0.0, 0.4822], ["C", 0.1667, 0.1667, 0.4822], ["C", 0.3333, 0.5, 0.4822], ["C", 0.5, 0.8333, 0.4822], ["C", 0.5, 0.3333, 0.4822], ["C", 0.6667, 0.6667, 0.4822], ["C", 0.8333, 0.0, 0.4822], ["C", 0.6667, 0.1667, 0.4822], ["C", 0.8333, 0.5, 0.4822], ["C", 0.0, 0.8333, 0.4822], ["C", 0.0, 0.3333, 0.4822], ["Si", 0.1667, 0.6667, 0.4403], ["Si", 0.3333, 0.0, 0.4403], ["Si", 0.1667, 0.1667, 0.4403], ["Si", 0.3333, 0.5, 0.4403], ["Si", 0.5, 0.8333, 0.4403], ["Si", 0.5, 0.3333, 0.4403], ["Si", 0.6667, 0.6667, 0.4403], ["Si", 0.8333, 0.0, 0.4403], ["Si", 0.6667, 0.1667, 0.4403], ["Si", 0.8333, 0.5, 0.4403], ["Si", 0.0, 0.8333, 0.4403], ["Si", 0.0, 0.3333, 0.4403], ["C", 1.0, 0.5, 0.4265], ["C", 0.1667, 0.8333, 0.4265], ["C", 0.0, 0.0, 0.4265], ["C", 0.1667, 0.3333, 0.4265], ["C", 0.3333, 0.6667, 0.4265], ["C", 0.3333, 0.1667, 0.4265], ["C", 0.5, 0.5, 0.4265], ["C", 0.6667, 0.8333, 0.4265], ["C", 0.5, 1.0, 0.4265], ["C", 0.6667, 0.3333, 0.4265], ["C", 0.8333, 0.6667, 0.4265], ["C", 0.8333, 0.1667, 0.4265], ["Si", 1.0, 0.5, 0.3845], ["Si", 0.1667, 0.8333, 0.3845], ["Si", 0.0, 0.0, 0.3845], ["Si", 0.1667, 0.3333, 0.3845], ["Si", 0.3333, 0.6667, 0.3845], ["Si", 0.3333, 0.1667, 0.3845], ["Si", 0.5, 0.5, 0.3845], ["Si", 0.6667, 0.8333, 0.3845], ["Si", 0.5, 1.0, 0.3845], ["Si", 0.6667, 0.3333, 0.3845], ["Si", 0.8333, 0.6667, 0.3845], ["Si", 0.8333, 0.1667, 0.3845], ["C", 0.1667, 0.6667, 0.3705], ["C", 0.3333, 0.0, 0.3705], ["C", 0.1667, 0.1667, 0.3705], ["C", 0.3333, 0.5, 0.3705], ["C", 0.5, 0.8333, 0.3705], ["C", 0.5, 0.3333, 0.3705], ["C", 0.6667, 0.6667, 0.3705], ["C", 0.8333, 0.0, 0.3705], ["C", 0.6667, 0.1667, 0.3705], ["C", 0.8333, 0.5, 0.3705], ["C", 0.0, 0.8333, 0.3705], ["C", 0.0, 0.3333, 0.3705], ["H", 0.1667, 0.6667, 0.3467], ["H", 0.3333, 0.0, 0.3467], ["H", 0.1667, 0.1667, 0.3467], ["H", 0.3333, 0.5, 0.3467], ["H", 0.5, 0.8333, 0.3467], ["H", 0.5, 0.3333, 0.3467], ["H", 0.6667, 0.6667, 0.3467], ["H", 0.8333, 0.0, 0.3467], ["H", 0.6667, 0.1667, 0.3467], ["H", 0.8333, 0.5, 0.3467], ["H", 0.0, 0.8333, 0.3467], ["H", 0.0, 0.3333, 0.3467], ["Si", 0.995, 0.4983, 0.9994], ["Si", 0.1582, 0.8313, 0.9987], ["Si", 0.9954, 0.9975, 0.0004], ["Si", 0.1682, 0.3328, 0.0001], ["Si", 0.3301, 0.6675, 0.0008], ["Si", 0.3315, 0.1642, 0.0009], ["Si", 0.498, 0.4989, 0.0025], ["Si", 0.6559, 0.8279, 0.9985], ["Si", 0.495, 0.9895, 0.9988], ["Si", 0.6628, 0.3313, 0.0006], ["Si", 0.8294, 0.6653, 0.0014], ["Si", 0.8286, 0.1692, 0.9977], ["C", 0.1606, 0.6654, 0.0127], ["C", 0.3293, 0.9958, 0.0123], ["C", 0.163, 0.1636, 0.0141], ["C", 0.3305, 0.5003, 0.0147], ["C", 0.4966, 0.8296, 0.0156], ["C", 0.498, 0.3307, 0.0151], ["C", 0.6641, 0.6667, 0.0139], ["C", 0.8273, 0.9996, 0.0112], ["C", 0.6613, 0.1627, 0.0131], ["C", 0.8299, 0.4986, 0.0143], ["C", 0.9961, 0.8324, 0.0151], ["C", 0.9991, 0.3322, 0.0126], ["Si", 0.1652, 0.6665, 0.0553], ["Si", 0.3325, 0.9989, 0.0551], ["Si", 0.1658, 0.1659, 0.0558], ["Si", 0.3327, 0.5004, 0.0561], ["Si", 0.4999, 0.8327, 0.0562], ["Si", 0.5001, 0.3325, 0.0563], ["Si", 0.6661, 0.6671, 0.0559], ["Si", 0.8316, 0.0002, 0.0548], ["Si", 0.6655, 0.1653, 0.0552], ["Si", 0.8329, 0.4999, 0.0559], ["Si", 0.9998, 0.8333, 0.0562], ["Si", 1.0, 0.333, 0.0552], ["C", 0.1667, 0.5, 0.0697], ["C", 0.3333, 0.8333, 0.0697], ["C", 0.1667, 1.0, 0.0697], ["C", 0.3333, 0.3333, 0.0697], ["C", 0.5, 0.6667, 0.0697], ["C", 0.5, 0.1667, 0.0697], ["C", 0.6667, 0.5, 0.0697], ["C", 0.8333, 0.8333, 0.0697], ["C", 0.6667, 1.0, 0.0697], ["C", 0.8333, 0.3333, 0.0697], ["C", 0.0, 0.6667, 0.0697], ["C", 0.0, 0.1667, 0.0697], ["Si", 0.1667, 0.5, 0.1117], ["Si", 0.3333, 0.8333, 0.1117], ["Si", 0.1667, 1.0, 0.1117], ["Si", 0.3333, 0.3333, 0.1117], ["Si", 0.5, 0.6667, 0.1117], ["Si", 0.5, 0.1667, 0.1117], ["Si", 0.6667, 0.5, 0.1117], ["Si", 0.8333, 0.8333, 0.1117], ["Si", 0.6667, 1.0, 0.1117], ["Si", 0.8333, 0.3333, 0.1117], ["Si", 0.0, 0.6667, 0.1117], ["Si", 0.0, 0.1667, 0.1117], ["C", 0.1667, 0.6667, 0.1257], ["C", 0.3333, 0.0, 0.1257], ["C", 0.1667, 0.1667, 0.1257], ["C", 0.3333, 0.5, 0.1257], ["C", 0.5, 0.8333, 0.1257], ["C", 0.5, 0.3333, 0.1257], ["C", 0.6667, 0.6667, 0.1257], ["C", 0.8333, 0.0, 0.1257], ["C", 0.6667, 0.1667, 0.1257], ["C", 0.8333, 0.5, 0.1257], ["C", 0.0, 0.8333, 0.1257], ["C", 0.0, 0.3333, 0.1257], ["Si", 0.1667, 0.6667, 0.1676], ["Si", 0.3333, 0.0, 0.1676], ["Si", 0.1667, 0.1667, 0.1676], ["Si", 0.3333, 0.5, 0.1676], ["Si", 0.5, 0.8333, 0.1676], ["Si", 0.5, 0.3333, 0.1676], ["Si", 0.6667, 0.6667, 0.1676], ["Si", 0.8333, 0.0, 0.1676], ["Si", 0.6667, 0.1667, 0.1676], ["Si", 0.8333, 0.5, 0.1676], ["Si", 0.0, 0.8333, 0.1676], ["Si", 0.0, 0.3333, 0.1676], ["C", 1.0, 0.5, 0.1814], ["C", 0.1667, 0.8333, 0.1814], ["C", 0.0, 0.0, 0.1814], ["C", 0.1667, 0.3333, 0.1814], ["C", 0.3333, 0.6667, 0.1814], ["C", 0.3333, 0.1667, 0.1814], ["C", 0.5, 0.5, 0.1814], ["C", 0.6667, 0.8333, 0.1814], ["C", 0.5, 1.0, 0.1814], ["C", 0.6667, 0.3333, 0.1814], ["C", 0.8333, 0.6667, 0.1814], ["C", 0.8333, 0.1667, 0.1814], ["Si", 1.0, 0.5, 0.2234], ["Si", 0.1667, 0.8333, 0.2234], ["Si", 0.0, 0.0, 0.2234], ["Si", 0.1667, 0.3333, 0.2234], ["Si", 0.3333, 0.6667, 0.2234], ["Si", 0.3333, 0.1667, 0.2234], ["Si", 0.5, 0.5, 0.2234], ["Si", 0.6667, 0.8333, 0.2234], ["Si", 0.5, 1.0, 0.2234], ["Si", 0.6667, 0.3333, 0.2234], ["Si", 0.8333, 0.6667, 0.2234], ["Si", 0.8333, 0.1667, 0.2234], ["C", 0.1667, 0.6667, 0.2374], ["C", 0.3333, 0.0, 0.2374], ["C", 0.1667, 0.1667, 0.2374], ["C", 0.3333, 0.5, 0.2374], ["C", 0.5, 0.8333, 0.2374], ["C", 0.5, 0.3333, 0.2374], ["C", 0.6667, 0.6667, 0.2374], ["C", 0.8333, 0.0, 0.2374], ["C", 0.6667, 0.1667, 0.2374], ["C", 0.8333, 0.5, 0.2374], ["C", 0.0, 0.8333, 0.2374], ["C", 0.0, 0.3333, 0.2374], ["H", 0.1667, 0.6667, 0.2611], ["H", 0.3333, 0.0, 0.2611], ["H", 0.1667, 0.1667, 0.2611], ["H", 0.3333, 0.5, 0.2611], ["H", 0.5, 0.8333, 0.2611], ["H", 0.5, 0.3333, 0.2611], ["H", 0.6667, 0.6667, 0.2611], ["H", 0.8333, 0.0, 0.2611], ["H", 0.6667, 0.1667, 0.2611], ["H", 0.8333, 0.5, 0.2611], ["H", 0.0, 0.8333, 0.2611], ["H", 0.0, 0.3333, 0.2611], ["O", 0.0206, 0.4762, 0.8253], ["Si", 0.5095, 0.226, 0.6646], ["Si", 0.913, 0.8802, 0.8197], ["O", 0.1811, 0.7509, 0.8355], ["Si", 0.9791, 0.4886, 0.6779], ["O", 0.5741, 0.3693, 0.6847], ["O", 0.565, 0.3899, 0.757], ["O", 0.9901, 0.5884, 0.879], ["O", 0.5696, 0.7772, 0.8227], ["O", 0.4683, 0.0499, 0.7478], ["O", 0.1386, 0.3032, 0.643], ["Si", 0.7145, 0.3814, 0.7602], ["O", 0.8282, 0.2012, 0.9612], ["O", 0.1125, 0.8836, 0.8728], ["Si", 0.4227, 0.3669, 0.7372], ["Si", 0.1288, 0.2301, 0.8775], ["Si", 0.8956, 0.1322, 0.8293], ["O", 0.7104, 0.6533, 0.6898], ["O", 0.7844, 0.7549, 0.8002], ["Si", 0.8478, 0.3614, 0.8202], ["O", 0.5646, 0.0166, 0.8047], ["O", 0.6255, 0.8101, 0.9624], ["O", 0.6872, 0.8815, 0.6478], ["O", 0.4251, 0.6408, 0.9203], ["O", 0.4789, 0.9684, 0.6432], ["Si", 0.3389, 0.8233, 0.6577], ["O", 0.9906, 0.4887, 0.6427], ["O", 0.3343, 0.6836, 0.9651], ["O", 0.5972, 0.5336, 0.8268], ["O", 0.3229, 0.603, 0.7353], ["O", 0.377, 0.3577, 0.9184], ["Si", 0.1318, 0.6175, 0.8084], ["O", 0.0588, 0.0597, 0.7385], ["Si", 0.9957, 0.6609, 0.7533], ["O", 0.2503, 0.1935, 0.8658], ["O", 0.858, 0.2266, 0.8072], ["O", 0.6807, 0.3379, 0.964], ["O", 0.3375, 0.0545, 0.8338], ["O", 0.3722, 0.2094, 0.7248], ["O", 0.4045, 0.0619, 0.8899], ["Si", 0.9835, 0.9126, 0.8858], ["O", 0.1974, 0.3924, 0.8912], ["Si", 0.5586, 0.511, 0.6821], ["Si", 0.1276, 0.7404, 0.8734], ["Si", 0.3484, 0.3355, 0.9532], ["O", 0.9753, 0.247, 0.7305], ["O", 0.1344, 0.5223, 0.6911], ["O", 0.99, 0.9762, 0.9639], ["O", 0.7324, 0.2533, 0.7435], ["Si", 0.0839, 0.1623, 0.6642], ["O", 0.9405, 0.817, 0.9156], ["O", 0.5049, 0.513, 0.6479], ["O", 0.0628, 0.0289, 0.6425], ["Si", 0.3696, 0.4947, 0.9029], ["O", 0.2919, 0.8941, 0.788], ["O", 0.8052, 0.1595, 0.6419], ["O", 0.461, 0.4885, 0.7114], ["Si", 0.2356, 0.6513, 0.7134], ["O", 0.1317, 0.6755, 0.7354], ["O", 0.7246, 0.5254, 0.8796], ["O", 0.5012, 0.6012, 0.7785], ["O", 0.2595, 0.3343, 0.7488], ["Si", 0.7665, 0.0362, 0.667], ["O", 0.471, 0.9037, 0.8572], ["Si", 0.0599, 0.9232, 0.724], ["Si", 0.4578, 0.9552, 0.7763], ["O", 0.9313, 0.0317, 0.8087], ["O", 0.1996, 0.3331, 0.964], ["O", 0.481, 0.8273, 0.7643], ["O", 0.8806, 0.8595, 0.8557], ["O", 0.7468, 0.0319, 0.8473], ["O", 0.7907, 0.3457, 0.8539], ["O", 0.8569, 0.3389, 0.6914], ["Si", 0.3854, 0.0702, 0.7198], ["O", 0.3388, 0.6835, 0.643], ["O", 0.9821, 0.8017, 0.7491], ["O", 0.752, 0.388, 0.7957], ["O", 0.0666, 0.8945, 0.8119], ["O", 0.5222, 0.9023, 0.9147], ["O", 0.7107, 0.0667, 0.6991], ["Si", 0.9767, 0.8273, 0.951], ["O", 0.8408, 0.6832, 0.965], ["O", 0.1969, 0.8279, 0.6446], ["O", 0.4716, 0.5246, 0.8738], ["O", 0.3639, 0.1832, 0.6446], ["Si", 0.2208, 0.9133, 0.8177], ["O", 0.0285, 0.2306, 0.8506], ["Si", 0.5764, 0.4725, 0.8604], ["O", 0.3388, 0.1865, 0.9646], ["Si", 0.3896, 0.6548, 0.768], ["O", 0.9715, 0.8662, 0.6932], ["O", 0.125, 0.8287, 0.9621], ["O", 0.9254, 0.0811, 0.6787], ["Si", 0.4236, 0.9177, 0.8907], ["O", 0.2656, 0.6126, 0.7938], ["Si", 0.8191, 0.2209, 0.7173], ["Si", 0.8235, 0.3447, 0.9491], ["O", 0.3377, 0.7954, 0.6932], ["O", 0.9431, 0.6122, 0.6881], ["O", 0.4704, 0.0979, 0.6886], ["Si", 0.6117, 0.6654, 0.8073], ["O", 0.8159, 0.3663, 0.9132], ["O", 0.2622, 0.7724, 0.8931], ["O", 0.8423, 0.5252, 0.745], ["O", 0.9698, 0.4825, 0.9629], ["Si", 0.8733, 0.7096, 0.6785], ["Si", 0.8256, 0.4513, 0.8828], ["Si", 0.4802, 0.7984, 0.9455], ["O", 0.1775, 0.232, 0.6941], ["Si", 0.3748, 0.1508, 0.8641], ["O", 0.2187, 0.9453, 0.7172], ["Si", 0.5894, 0.9321, 0.8329], ["Si", 0.1169, 0.2245, 0.7282], ["O", 0.4884, 0.9533, 0.964], ["O", 0.5177, 0.3012, 0.8576], ["O", 0.487, 0.4787, 0.9668], ["O", 0.8591, 0.6971, 0.6431], ["O", 0.0316, 0.6495, 0.7874], ["O", 0.0254, 0.0761, 0.8951], ["O", 0.6435, 0.2839, 0.6415]]}, "definitions": "The barrier for holes is the channel's valence edge less the insulator's, and that for electrons is the insulator's conduction edge less the channel's. By our own rule, the glass's valence edge passes over one filled level for every 20 anions, which in oxides usually puts it 0.2 to 0.7 eV under the highest, and with nitrogen can put it further. Its conduction edge passes over up to as many empty levels that are spread over fewer than ten atoms.", "notes_on_the_results": {"known_limit": "Against 12 measured cases on GaN and SiC, ten of this method's conduction edges were within about 0.8 eV, as often high as low. MgO's was about 3 eV too low, and that of an oxide of Al and Ti 1.5 eV too high. So a change in the barrier for electrons between insulators was no better than predicting none. "}, "run_times": ["r²SCAN and HSE06 on the channel's crystal (8 atoms): 8 s on 16 vCPUs (Intel Xeon).", "melt, quench and vibrations of the glass with PET-MAD, 6 runs (117 atoms): 2,438 to 2,602 s each on 4 vCPUs (AMD EPYC).", "r²SCAN relaxation of the glass in the DFT code, 6 runs (117 atoms): 114 to 294 s each on 16 vCPUs (AMD EPYC, Intel Xeon).", "levels of the glass in the DFT code, once with HSE06 and twice with dielectric-dependent PBE0, 6 runs (117 atoms): 205 to 374 s each on 16 vCPUs (AMD EPYC, Intel Xeon).", "melt and quench of the insulator on the channel with PET-MAD, 10 runs (288 atoms): 740 to 2,058 s each on 16 vCPUs (AMD EPYC, Intel Xeon).", "r²SCAN relaxation of the stack in the DFT code, 10 runs (384 atoms): 130 to 495 s each on 16 vCPUs (AMD EPYC, Intel Xeon)."]}